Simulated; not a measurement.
{"formula": "ZnCo2Cl6", "space_group": "C2/c", "property": "relaxed structure and formation energy", "method": {"name": "r²SCAN+U+rVV10 (U = 2.3 eV on Co)", "program": "dft", "known_error": "On oxides and halides with a U in our tests, it missed measured formation enthalpies by 0.03 eV per atom and volumes by 2% on average. Its competing phases and elements may have used any of our builds. Put on one zero, their energies agreed within 0.13 meV per atom in nine of ten, but about one magnetic run in fifty ended in another state."}, "notes": ["A learned potential took the relaxation's first steps, and DFT finished it. No distortion of lower symmetry was looked for, except any that an order of spins or orbitals brings, so the crystal may be unstable against one.", "The hull is built from a list of measured and predicted phases of these elements, in the same method. Most of those were relaxed by a learned potential and then loosely by DFT, which in a few left the potential's cell as it was.", "The energies of the metals with a U, and of O₂, F₂ and Cl₂, each have a shift that is fitted to measured formation enthalpies.", "A label such as Cl1 counts that element's sites, in the structure's order.", "The formation energy is relative to hcp Zn, Co's fitted energy and Cl₂'s fitted energy.", "Our list of phases has no other structure of this formula, so none was compared.", "In our tests on five chlorides and bromides, the gap in r²SCAN with a U was up to 1.5 eV too narrow.", "r²SCAN+U+rVV10 can choose the wrong magnetic order, or give one to a crystal that really has none."], "caution": "Some of these results are doubtful; see the notes after them.", "values": {"formation_energy_eV_per_atom": -1.094, "energy_above_hull_meV_per_atom": 62, "band_gap_eV": 3.51, "gap_is_direct": true, "least_direct_gap_eV": 3.51, "density_g_per_cm3": 2.98, "volume_Å3_per_atom": 24.49, "magnetic_order": "antiferromagnetic", "kind_of_order_is_decided_in_this_method": true, "net_moment_μB_per_formula_unit": 0.0, "dimensions_of_bonding": 3, "is_polar": false, "nearest_neighbours_Å": {"Zn–Cl": 2.26, "Co–Cl": 2.28}, "neighbours": {"Zn": "4 Cl (2 at 2.26 and 2 at 2.28 Å) [ZnCl₄ tetrahedron, angles 103 to 124°]", "Co": "4 Cl (2 at 2.28, 1 at 2.29 and 1 at 2.30 Å) [CoCl₄ tetrahedron, angles 100 to 124°]", "Cl1": "1 Co at 2.28 Å and 1 Zn at 2.28 Å (Co–Cl–Zn 113°)", "Cl2": "1 Zn at 2.26 Å and 1 Co at 2.28 Å (Zn–Cl–Co 115°)", "Cl3": "2 Co at 2.29 and 2.30 Å (106° apart)"}, "shortest_distances_of_other_pairs_Å": {"Co–Co": 3.67, "Zn–Co": 3.79}, "lowest_mixture_of_other_formulas": [{"formula": "CoCl2", "space_group": "R-3m", "share_of_atoms": 0.667, "formation_energy_eV_per_atom": -1.06, "structure_is_from": "the Materials Project"}, {"formula": "ZnCl2", "space_group": "P4_2/nmc", "share_of_atoms": 0.333, "formation_energy_eV_per_atom": -1.349, "structure_is_from": "the Materials Project"}], "energy_above_that_mixture_meV_per_atom": 62}, "structure": {"cell": {"a": 12.886, "b": 13.092, "c": 5.854, "beta": 116.8}, "sites": [["Zn", "4e", 0, 0.1855, 0.25], ["Co", "8f", 0.1972, 0.4157, 0.3276], ["Cl", "8f", 0.1135, 0.0886, 0.5976], ["Cl", "8f", 0.1191, 0.2666, 0.1192], ["Cl", "8f", 0.1398, 0.4262, 0.6436]], "relaxed_in": "r²SCAN+U+rVV10 (U = 2.3 eV on Co)", "before_relaxation": {"source": "a calculated one from the Alexandria database", "space_group": "C2/c", "cell": {"a": 13.257, "b": 13.709, "c": 6.259, "beta": 114.29}, "sites": [["Zn", "4e", 0, 0.2189, 0.25], ["Co", "8f", 0.2288, 0.4202, 0.3628], ["Cl", "8f", 0.0955, 0.1194, 0.5676], ["Cl", "8f", 0.1111, 0.3076, 0.1225], ["Cl", "8f", 0.1945, 0.4324, 0.6873]]}}, "notes_on_the_results": {"notes": ["The crystal's relaxation moved far from the starting structure.", "Through its 4 Cl, Zn shares corners with 4 Co. Through its 4 Cl, Co shares corners with 2 Zn and 2 Co (Co–Cl–Co 106°).", "Occupations of the d shells' natural orbitals, out of 1 for each spin, with U = 2.3 eV on Co: Co, majority 1.00 × 4, 0.99 and minority 0.99 × 2, 0.14, 0.09 × 2.", "The electrons with a U may settle in several states, and this is the lowest that a search found in this cell.", "The band gap is direct, at a point near k = (0.72, 0, −0.22). The conduction bands are as low at a point near k = (0.89, 0.11, −0.22), to within 0.01 eV. Here k is in the reciprocal axes of the conventional cell."]}, "run_times": {"relaxation_and_ground_state": ["The learned potential PET-OMat, first guess at the structure, which DFT may not use (18 atoms): 10 s on 4 vCPUs (AMD EPYC).", "r²SCAN+U+rVV10 single point, 21 runs (spin-polarised): from 8 s (18 atoms, 24 k-points, light settings) to 70 s (18 atoms, 90 k-points) on 16 vCPUs, summing to 9.2 min.", "r²SCAN+U+rVV10 single point, 3 runs (18 atoms, light settings): from 22 s to 42 s (both of those: 16 k-points, spin-polarised) on 4 vCPUs (Intel Xeon), summing to 90 s.", "r²SCAN+U+rVV10 search for the lowest filling of the orbitals, 2 runs (18 atoms, 12 k-points, spin-polarised, light settings): 85 s to 5.5 min each on 4 vCPUs (Intel Xeon).", "r²SCAN+U+rVV10 relaxation, 2 runs (18 atoms, 24 k-points, spin-polarised): 25 s (2 steps) and 39 s (9 steps) on 16 vCPUs (Intel Xeon).", "r²SCAN+U+rVV10 single point with band energies, 3 runs (18 atoms, 90 k-points, spin-polarised): from 35 s (bands at 10 k-points) to 82 s (bands at 48 k-points) on 16 vCPUs (Intel Xeon), summing to 2.9 min.", "Together these used 4.1 vCPU-hours."]}}